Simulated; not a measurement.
{"material": "Al0.83Sc0.17N with La on 12.5% of the cation sites, stress-free", "series": ["Wurtzites with 6 La on cation sites, in a cell of 48 formula units, stress-free: the host changes", "Al0.83Sc0.17N with 6 X on cation sites, in a cell of 48 formula units, stress-free: the element X changes", "Al0.83Sc0.17N with n La on cation sites, in a cell of 48 formula units, stress-free: the number n changes"], "method": "Plane-wave PAW DFT in our DFT code, with static nuclei, in a neutral periodic cell of 48 formula units, Al34Sc8La6N48. Structures were searched with the learned potential PET-MAD, which also proposed the steps, and relaxed on r²SCAN+rVV10's forces at the k-point (¼, ¼, ¼). Values in r²SCAN, PBEsol and LDA are each relaxed again in that functional, on its own lattice, and HSE06's are single points on the r²SCAN+rVV10 structures. Energies, gaps and charges are taken on four k-points that include Γ, after a search for lower electronic states, which also tries spin in the main method, and in the others if the gap is narrow. A gap is between the last filled and the first empty level there, a defect's included. The smooth cutoff is centred at 570 eV, or 510 eV in HSE06. The cell's size and c/a are free, and it keeps its hexagonal shape. The cations are in one fixed quasi-random arrangement. Coordinations are Hoppe's effective ones, with their weighted bond lengths. The dopants' and vacancies' sites aren't searched again in the reversed state, so it can differ in energy. Uniform reversal is a climbing elastic band on which the columns of atoms along c are held in step. The atoms are otherwise free. A barrier is its top over the starting state. That top wasn't tested for a second unstable direction, so a lower way may lie beside it. The polarisation is half the charge that a reversal moves along c, by Berry phases. Those phases, and the images' and the reversed state's energies, are at (¼, ¼, ¼). The steepest slope is the field along c at which the band's own path would run downhill throughout. Nothing is relaxed in a field, so it only estimates the intrinsic coercive field. Real films switch by nuclei and moving walls, at lower fields. The free path holds no atoms, and its barrier depends on the cell's size. It was searched with PET-MAD, on which its way between the saddles rests. The other methods have only the saddle that is highest in the main one.", "known_errors": ["The checks against measurements give mean differences, for r²SCAN+rVV10 unless another method is named. Our marks were set beforehand. A value's is in brackets, and changes between compositions or stresses have to be within 50% of their size, with 80% going the right way.", "The polarisation, against the remanent one of AlScN, AlBN, AlYN, AlGdN, GaScN and ZnMgO films: 7% off on 15 values (mark 10%); the changes are 37% off; 6 of 6 go the right way. This met our marks.", "The steepest slope of a uniform reversal's energy against its polarisation, in stress-free cells, against alloy films' coercive fields: 4.0 times as large on 9 values (mark 50%). This missed our marks. In clamped AlScN it's 6 times. Films switch by nuclei and moving walls.", "That slope's relative changes, against those of coercive fields: the changes are 39% off; 12 of 14 go the right way. This met our marks.", "Barriers have no measured values. Other dopants weren't checked, nor the effects of vacancies.", "VASP's r²SCAN+rVV10 differs by 1% on 6 barriers (of 228 meV per formula unit on average).", "In undoped crystals, on 24 barriers (of 409 meV per formula unit on average), the differences from the RPA are 3% for r²SCAN+rVV10, 4% for r²SCAN, 8% for PBEsol, 4% for LDA and 2% for HSE06.", "The free path is searched twice, the second time harder, and the lower sound one is kept. ", "Our DFT code warns that the Berry phases' mesh is coarse, but 2×2×4 k-points changed 7 polarisations by 0.2% at most.", "Another quasi-random arrangement of the dopants changed 12 uniform barriers by 4% on average, and 19 meV per formula unit at most."], "starting_state": {"r²SCAN+rVV10": {"a_A": 3.295, "c_A": 5.132, "c_over_a": 1.557, "mean_u": 0.3902, "least_and_most_buckling_of_a_column_A": [0.31, 0.71], "volume_per_cation_site_A3": 24.13, "by_element": {"Al": {"coordination": 3.9, "bond_A": 1.918, "bader_charge_e": 2.48}, "La": {"coordination": 4.1, "bond_A": 2.333, "bader_charge_e": 1.8}, "Sc": {"coordination": 3.9, "bond_A": 2.088, "bader_charge_e": 1.88}, "N": {"coordination": 3.5, "bond_A": 1.947, "bader_charge_e": -2.3}}}, "gap_eV": {"r²SCAN+rVV10": 2.65, "HSE06": 3.46}}, "uniform_reversal": {"by the layered hexagonal structure": {"motion": "Each buckled layer flattens, and buckles the other way.", "barrier_meV_per_formula_unit": {"r²SCAN+rVV10": 197.2, "r²SCAN": 205.2, "PBEsol": 152.7, "LDA": 150.1, "HSE06": 194.3}, "polarisation_uC_per_cm2": {"r²SCAN+rVV10": 112.5, "r²SCAN": 112.3, "PBEsol": 111.1, "LDA": 112.7}, "steepest_slope_as_a_field_there_and_back_MV_per_cm": {"r²SCAN+rVV10": [24.7, 31.0], "r²SCAN": [26.2, 32.1], "PBEsol": [20.4, 25.3], "LDA": [20.6, 25.1]}, "reversed_state's_energy_meV_per_formula_unit": {"r²SCAN+rVV10": 3.4, "r²SCAN": 2.9, "PBEsol": 3.0, "LDA": 4.1}, "r²SCAN+rVV10": {"anions'_mean_travel_against_the_cations_A": 1.137, "effective_charge_of_an_anion_over_that_travel_e": -2.98, "images": {"charge_switched_uC_per_cm2": [0.0, 5.6, 14.2, 28.2, 49.0, 77.9, 113.0, 151.8, 180.3, 200.1, 212.5, 220.2, 224.9], "energy_meV_per_formula_unit": [0.0, 10.5, 42.4, 90.1, 145.0, 186.3, 196.8, 186.9, 149.8, 99.7, 53.9, 16.6, 3.4], "largest_force_left_eV_per_A": 0.08}}, "top": {"r²SCAN+rVV10": {"a_A": 3.509, "c_A": 4.365, "c_over_a": 1.244, "mean_u": 0.5011, "least_and_most_buckling_of_a_column_A": [-0.02, 0.02], "volume_per_cation_site_A3": 23.28, "by_element": {"Al": {"coordination": 4.3, "bond_A": 1.968, "bader_charge_e": 2.5}, "La": {"coordination": 4.8, "bond_A": 2.363, "bader_charge_e": 1.78}, "Sc": {"coordination": 4.6, "bond_A": 2.118, "bader_charge_e": 1.88}, "N": {"coordination": 4.0, "bond_A": 2.002, "bader_charge_e": -2.3}}}, "gap_eV": {"r²SCAN+rVV10": 1.94, "HSE06": 2.67}}}}, "lowest_free_path_found": {"search": "PET-MAD relaxed 10 paths, towards 1 reversed state. The one that was kept, by its r²SCAN+rVV10 top, began as the route by the layered hexagonal structure, taken by single columns. It has 11 high summits in PET-MAD, of which r²SCAN+rVV10 refined 1.", "barrier_meV_per_formula_unit": {"r²SCAN+rVV10": 24.2, "r²SCAN": 21.2, "PBEsol": 24.7, "LDA": 26.7, "HSE06": 20.3}, "PET-MAD": {"deepest_well_on_the_way_under_both_polar_states_meV_per_formula_unit": 21}, "r²SCAN+rVV10": {"barrier_eV_per_cell": 1.16, "barrier_over_the_lowest_uniform_one": 0.12, "columns_at_the_top": {"under a fifth of the way": 18, "on their way": 1, "over four fifths of the way": 5}}, "top": {"r²SCAN+rVV10": {"a_A": 3.307, "c_A": 5.167, "c_over_a": 1.562, "mean_u": 0.4354, "least_and_most_buckling_of_a_column_A": [-0.76, 0.7], "volume_per_cation_site_A3": 24.47, "by_element": {"Al": {"coordination": 3.9, "bond_A": 1.91, "bader_charge_e": 2.48}, "La": {"coordination": 4.3, "bond_A": 2.362, "bader_charge_e": 1.83}, "Sc": {"coordination": 3.9, "bond_A": 2.087, "bader_charge_e": 1.88}, "N": {"coordination": 3.4, "bond_A": 1.937, "bader_charge_e": -2.3}}}, "gap_eV": {"r²SCAN+rVV10": 2.54, "HSE06": 3.33}}}, "changes": {"from": "AlN with Sc on 16.7% of the cation sites, stress-free", "the barrier to uniform reversal by the layered hexagonal structure, in meV per formula unit": {"r²SCAN+rVV10": 47.8, "r²SCAN": 46.5, "PBEsol": 36.7, "LDA": 38.4, "HSE06": 47.4, "methods_agree_on_the_sign": "yes"}, "the barrier on the lowest free path found, in meV per formula unit": {"r²SCAN+rVV10": -52.6, "r²SCAN": -52.8, "PBEsol": -49.1, "LDA": -49.7, "HSE06": -53.4, "methods_agree_on_the_sign": "yes"}, "the polarisation that reverses by the layered hexagonal structure, in μC/cm²": {"r²SCAN+rVV10": -10.9, "r²SCAN": -11.2, "PBEsol": -11.2, "LDA": -11.1, "methods_agree_on_the_sign": "yes"}}, "r²SCAN+rVV10_structure_at_the_top_by_the_layered_hexagonal_structure": {"cell_A": [[10.528, 0.0, 0.0], [0.0, 12.157, 0.0], [0.0, 0.0, 8.73]], "fractional_positions": {"Al": "0.9977 0.9905 0.9734; 0.1713 0.2243 0.9811; 0.9961 0.1468 0.2095; 0.1878 0.4167 0.2117; 0.9902 0.9897 0.4721; 0.9970 0.1407 0.7384; 0.0193 0.4683 0.9931; 0.1622 0.7689 0.9591; 0.1631 0.9269 0.2190; 0.0275 0.5031 0.4635; 0.1658 0.7596 0.4863; 0.0080 0.6749 0.7399; 0.1599 0.9240 0.7264; 0.3286 0.9981 0.9727; 0.5019 0.2456 0.9733; 0.3428 0.1611 0.2101; 0.5024 0.4036 0.2243; 0.5071 0.2428 0.4720; 0.3419 0.1509 0.7364; 0.3453 0.5010 0.9803; 0.4875 0.7672 0.9659; 0.4942 0.9290 0.2186; 0.4861 0.7672 0.4733; 0.4975 0.9246 0.7232; 0.8405 0.2289 0.9803; 0.6637 0.1664 0.2268; 0.6610 0.0067 0.4714; 0.8409 0.2182 0.4687; 0.6657 0.1599 0.7194; 0.8159 0.7734 0.9607; 0.8202 0.9338 0.2132; 0.6299 0.5168 0.4668; 0.6458 0.6825 0.7255; 0.8234 0.9289 0.7294", "La": "0.1604 0.2439 0.4728; 0.1751 0.4038 0.7232; 0.9889 0.6799 0.2116; 0.8377 0.4056 0.7108; 0.6874 0.4986 0.9752; 0.8254 0.7517 0.4758", "Sc": "0.3318 0.9964 0.4724; 0.5017 0.4094 0.7168; 0.3269 0.6828 0.2127; 0.3487 0.5174 0.4582; 0.3308 0.6798 0.7260; 0.6558 0.0088 0.9716; 0.8540 0.3931 0.2442; 0.6407 0.6837 0.2110", "N": "0.9944 0.9894 0.2162; 0.1713 0.2334 0.1983; 0.9872 0.1383 0.4692; 0.1839 0.4390 0.4451; 0.9937 0.9873 0.7298; 0.1662 0.2036 0.7522; 0.9981 0.1490 0.9822; 0.1887 0.4067 0.9951; 0.0239 0.4897 0.2046; 0.1707 0.7762 0.2183; 0.0266 0.6563 0.5009; 0.1479 0.9156 0.4748; 0.0090 0.5211 0.7542; 0.1591 0.7680 0.7292; 0.9907 0.7048 0.9515; 0.1658 0.9270 0.9701; 0.3286 0.0031 0.2168; 0.5023 0.2447 0.2206; 0.3594 0.1611 0.4742; 0.5035 0.4028 0.4660; 0.3313 0.9941 0.7282; 0.5016 0.2342 0.7267; 0.3458 0.1580 0.9754; 0.4936 0.4044 0.9799; 0.3530 0.4997 0.2104; 0.4851 0.7769 0.2142; 0.3279 0.6922 0.4735; 0.5086 0.9202 0.4706; 0.3516 0.5109 0.7296; 0.4985 0.7703 0.7254; 0.3275 0.6754 0.9707; 0.4844 0.9222 0.9719; 0.6556 0.0094 0.2268; 0.8341 0.2203 0.2293; 0.6665 0.1681 0.4731; 0.9140 0.3773 0.4652; 0.6571 0.0031 0.7178; 0.8370 0.2110 0.7222; 0.6675 0.1804 0.9737; 0.8762 0.3798 0.9869; 0.6722 0.4902 0.2540; 0.7951 0.7819 0.1982; 0.6208 0.6697 0.4685; 0.8225 0.9398 0.4735; 0.6548 0.5231 0.6889; 0.8091 0.7658 0.7405; 0.6470 0.6888 0.9631; 0.8306 0.9312 0.9683"}}, "run_times": ["one route's r²SCAN+rVV10 relaxations and elastic bands in our DFT code, with starts and steps from PET-MAD (96 atoms): 1,505 s on 8 vCPUs (AMD EPYC).", "a search for paths with PET-MAD, and its r²SCAN+rVV10 saddles in our DFT code, 2 runs (96 atoms): 2,581 to 4,254 s each on 16 vCPUs (AMD EPYC).", "r²SCAN+rVV10 single points in our DFT code, with a search for lower electronic states and Bader charges (96 atoms): 522 s on 16 vCPUs (AMD EPYC).", "the phases, bands and saddle relaxed again in r²SCAN, in our DFT code, with steps from PET-MAD (96 atoms): 471 s on 8 vCPUs (AMD EPYC).", "r²SCAN single points in our DFT code, with a search for lower electronic states (96 atoms): 138 s on 16 vCPUs (AMD EPYC).", "the phases, bands and saddle relaxed again in PBEsol, in our DFT code, with steps from PET-MAD (96 atoms): 563 s on 8 vCPUs (AMD EPYC).", "PBEsol single points in our DFT code, with a search for lower electronic states (96 atoms): 56 s on 16 vCPUs (AMD EPYC).", "the phases, bands and saddle relaxed again in LDA, in our DFT code, with steps from PET-MAD (96 atoms): 598 s on 8 vCPUs (AMD EPYC).", "LDA single points in our DFT code, with a search for lower electronic states (96 atoms): 51 s on 16 vCPUs (AMD EPYC).", "HSE06 single points in our DFT code, with a search for lower electronic states (96 atoms): 31 s on one H200.", "r²SCAN+rVV10 single points in our DFT code, with a search for lower electronic states and Berry phases (96 atoms): 379 s on 16 vCPUs (AMD EPYC).", "r²SCAN single points in our DFT code, with a search for lower electronic states and Berry phases (96 atoms): 252 s on 16 vCPUs (AMD EPYC).", "PBEsol single points in our DFT code, with a search for lower electronic states and Berry phases (96 atoms): 125 s on 16 vCPUs (Intel Xeon).", "LDA single points in our DFT code, with a search for lower electronic states and Berry phases (96 atoms): 67 s on 16 vCPUs (AMD EPYC)."]}